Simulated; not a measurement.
{"formula": "TaVRh2", "space_group": "P4/mmm", "property": "orbital make-up of the electronic states", "method": {"name": "r²SCAN, with Löwdin's projections of the states", "program": "our DFT code", "known_error": "In our tests on 61 crystals, our DFT code and VASP agreed within 0.05 eV on a centre and 1 point on a share nine times in ten, but another choice of orbitals often changes a share by 10 to 60% of itself, and typically moves a centre by 0.1 eV, or by 0.3 for an early metal's d and 0.7 for a metal's p."}, "notes": ["Our DFT code projects the states on free atoms' orbitals, made orthogonal by Löwdin's method, and our own script averages over energy, so counts and shares are approximate.", "A shell's centre is the mean energy of the middle 80% of its filled states, over all its element's atoms, and its marks are the means around their 10% and 90% points. Its count includes its share of the bonds, so a formally empty shell has one too.", "Energies are from the Fermi level, and states are counted down to −12 eV, or −17 for Ta 5d and V 3d. A shell may have gaps between its marks, so its centre is a mean and needn't be a level. Weight in a distant band can pull a mark far out, and the centre too.", "Densities of states are of both spins, and are converged to about 5%, except beside narrow peaks and in dips. Those at the Fermi level are averaged over about 0.1 eV, so beside a steep edge they take in its tail.", "The rest of the states lies in shells that aren't named, such as most elements' outer s, or in no orbital, as between the atoms. Most metals' empty p shells aren't projected on, so their neighbours' counts and shares take in part of that weight.", "These states are calculated without spin–orbit coupling, which would split Ta 5d.", "The remaining notes are on the crystal's structure and ground state.", "r²SCAN can give a metal moments that are too large, or that the real one lacks, and can choose the wrong order."], "caution": "The crystal's structure or ground state is in some doubt; see the notes after the results.", "values": {"filled_shells": {"Ta 5d": {"electrons_per_atom": 3.9, "centre_eV": -3.05, "lower_mark_eV": -5.2, "upper_mark_eV": -0.6}, "V 3d": {"electrons_per_atom": 3.8, "centre_eV": -1.93, "lower_mark_eV": -4.7, "upper_mark_eV": -0.4}, "Rh 4d": {"electrons_per_atom": 8.2, "centre_eV": -3.25, "lower_mark_eV": -5.0, "upper_mark_eV": -1.3}}, "states_at_the_fermi_level_per_eV_per_atom": 0.67, "mean_states_per_eV_per_atom_in_ranges_from_the_fermi_level": {"−1.5 to 0 eV": 0.93, "−0.3 to 0 eV": 0.64, "0 to 0.3 eV": 0.7, "0 to 1.5 eV": 0.85}, "shares_at_the_fermi_level_percent": {"V 3d": 41, "Rh 4d": 23, "Ta 5d": 21, "the rest": 14}, "states_at_the_fermi_level_per_eV_per_atom_of_its_element": {"Ta 5d": 0.58, "V 3d": 1.12, "Rh 4d": 0.32}}, "structure": {"cell": {"a": 3.985, "c": 3.711}, "sites": [["Ta", "1a", 0, 0, 0], ["V", "1c", 0.5, 0.5, 0], ["Rh", "2e", 0, 0.5, 0.5]], "relaxed_in": "r²SCAN", "starting_structure": "a calculated one from the Alexandria database"}, "ground_state": {"method": "r²SCAN", "program": "our DFT code", "energy_above_hull_meV_per_atom": 32, "magnetic_order": "antiferromagnetic"}, "notes_on_the_results": {"notes": ["Within 1.5 eV of the Fermi level the density of states, per eV and atom and averaged over about 0.1 eV, is highest (1.24) at −1.00 eV. Within 1.5 eV of the Fermi level it is lowest (0.63) at −0.25 eV.", "The remaining notes are on the crystal's structure and ground state.", "In its magnetic order, a distortion strains the crystal by up to 0.8%, which is averaged out in the structure that is given."]}, "run_times": {"this_property": ["Our DFT code, r²SCAN single point with density of states (8 atoms, 441 k-points, 2,304-point k-mesh for the density of states, spin-polarised): 42 s on 16 vCPUs (Intel Xeon)."]}}